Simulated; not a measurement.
{"formula": "MnNiP", "space_group": "P-62m", "property": "plasma frequency and Fermi velocity", "method": {"name": "r²SCAN", "program": "The DFT code and BoltzTraP2 26.3.1", "known_error": "In our tests on 28 metals, its plasma frequencies missed the measured ones by 13% in the median and were mostly too high, most of all in the magnets Fe and FeSn, at 1.7 and 2.6 times the measured."}, "notes": ["BoltzTraP2 interpolated the bands from 96 irreducible k-points. The sums over the Fermi surface are at 300 K, without spin–orbit coupling. The plasma frequency is Drude's, unscreened. All electrons are taken to have one mean free path λ, which isn't calculated. Correlations that make electrons heavier are left out.", "These are the figures of the magnetic order that is given, and can change much with that order.", "The remaining notes are on the crystal's structure and ground state.", "A non-collinear magnetic order, of which none was calculated, may be lower.", "r²SCAN can give a metal moments that are too large, or that the real one lacks, and can choose the wrong order.", "r²SCAN's large moments on Mn made several metals' volumes over 5% too large in our tests."], "structure": {"cell": {"a": 5.911, "c": 3.504}, "sites": [["Mn", "3f", 0.4011, 0, 0], ["Ni", "3g", 0.7453, 0, 0.5], ["P", "1a", 0, 0, 0], ["P", "2d", "1/3", "2/3", 0.5]], "relaxed_in": "r²SCAN", "starting_structure": "a calculated one from the Materials Project"}, "values": {"plasma_frequency_eV": 1.87, "rms_fermi_velocity_1e5_m_per_s": 2.5, "resistivity_times_mean_free_path_1e-16_ohm_m2": 37.5, "lowest_plasma_frequency_eV": 1.59, "highest_plasma_frequency_eV": 2.0, "resistivity_times_mean_free_path_along_best_axis_1e-16_ohm_m2": 33.1, "resistivity_times_mean_free_path_along_worst_axis_1e-16_ohm_m2": 51.1}, "ground_state": {"method": "r²SCAN", "program": "dft", "energy_above_hull_meV_per_atom": 0, "magnetic_order": "antiferromagnetic"}, "notes_on_the_results": {"notes": ["The plasma frequency is 2.00 eV in the ab plane and 1.59 along c, with a root mean square of 1.87.", "The resistivity times λ is 33.1 × 10⁻¹⁶ Ω m² in the ab plane and 51.1 along c, with a harmonic mean of 37.5."]}, "run_times": {"this_property": ["r²SCAN single point with band energies, 3 runs (18 atoms, 700 k-points, spin-polarised): from 32 s (bands at 40 k-points) to 2.4 min (bands at 320 k-points) on 16 vCPUs (AMD EPYC), summing to 3.7 min.", "BoltzTraP2, band interpolation and Boltzmann transport, 2 runs (18 atoms, 14 bands): 4 s (40 irreducible k-points) and 5 s (96 irreducible k-points) on 4 vCPUs (AMD EPYC).", "Together these used 60 vCPU-minutes."]}}